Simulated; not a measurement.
{"formula": "SrAu4Si2", "space_group": "Cmmm", "property": "electric field gradients and quadrupole couplings", "method": {"name": "r²SCAN", "program": "dft", "known_error": "These runs use's own PAW data, which differ from the ground state's."}, "notes": ["The gradients are for atoms at rest. Vzz is the tensor's principal value of largest size. A coupling is the size of eQVzz/h, for the isotope's tabulated quadrupole moment Q (Stone, IAEA, INDC(NDS)-0833, 2021). A site's number counts its element's sites in the structure's order.", "Spin–orbit coupling is left out, which can move the gradients at and beside Au. In our tests it moved some heavy elements' by next to nothing, and Bi's in Bi₂Se₃ by over half."], "caution": "Some of these results are doubtful; see the notes after them.", "values": {"sites": {"Sr": {"Vzz_1e21_V_per_m2": -2.32, "asymmetry": 0.68, "isotope": "87Sr", "quadrupole_coupling_size_MHz": 17.1, "highest_NQR_line_MHz": 2.74}, "Au1": {"Vzz_1e21_V_per_m2": -12.9, "asymmetry": 0.52, "Vzz_axis": "along c", "isotope": "197Au", "quadrupole_coupling_size_MHz": 171, "highest_NQR_line_MHz": 89.3}, "Au2": {"Vzz_1e21_V_per_m2": -12.8, "asymmetry": 0.66, "Vzz_axis": "along a", "isotope": "197Au", "quadrupole_coupling_size_MHz": 169, "highest_NQR_line_MHz": 90.2}, "Si": {"Vzz_1e21_V_per_m2": 1.68, "asymmetry": 0.09}}}, "structure": {"cell": {"a": 4.482, "b": 13.304, "c": 4.544}, "sites": [["Sr", "2a", 0, 0, 0], ["Au", "4i", 0, 0.327, 0], ["Au", "4j", 0, 0.1764, 0.5], ["Si", "4j", 0, 0.4072, 0.5]], "relaxed_in": "r²SCAN", "starting_structure": "a calculated one from the Alexandria database"}, "ground_state": {"method": "r²SCAN", "program": "dft", "energy_above_hull_meV_per_atom": 14, "magnetic_order": "none"}, "notes_on_the_results": {"notes": ["By Löwdin's projections in the DFT code, Au1's d orbitals hold 9.68 electrons, and dxy + dx²−y² − (dxz + dyz)/2 − dz² is +0.09, with z along the axis of Vzz; Au2's d orbitals hold 9.65 electrons, and dxy + dx²−y² − (dxz + dyz)/2 − dz² is +0.08, with z along the axis of Vzz. These counts move charge from anions to cations, so they compare only between sites with like neighbours, and to about 0.03 electron. A positive imbalance makes Vzz more positive, but uneven p orbitals, which aren't counted, often outweigh it.", "The gradient at Au1 and Au2 is less sure than the known error says. Those of linear gold(I) were 11 to 38% too small, and those of square-planar gold(III) up to 1.9 mm/s off, most of all where the measured one is near zero.", "At Sr and Si, a coarser mesh of k-points may change the gradient by up to a quarter, or by 0.04 × 10²¹ V/m² where it is small."]}, "run_times": {"this_property": ["r²SCAN single point with electric field gradients (7 atoms, 3,000 k-points): 97 s on 4 vCPUs (Intel Xeon).", "r²SCAN single point with electric field gradients on a coarser k-mesh as a check (7 atoms, 1,350 k-points): 38 s on 4 vCPUs (Intel Xeon).", "r²SCAN single point (7 atoms, 648 k-points): 23 s on 4 vCPUs (AMD EPYC).", "Together these used 11 vCPU-minutes."]}}